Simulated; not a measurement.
{"formula": "Dy3CuGeSe7", "space_group": "P6_3", "property": "point defect", "of": {"defect": "Mg on Cu's site"}, "method": {"name": "HSE06 supercell at one k-point, with the atoms held where r²SCAN left them after a search in PBEsol, and corrected for its size", "program": "VASP 6.6.1, with our DFT code for the band gap and the permittivities, and pydefect 0.10.1 for the correction"}, "notes": ["Charges from +1 to −1 were calculated, in a supercell of 48 atoms whose images lie 10.2 Å apart. There, at one mean-value k-point, away from Γ, VASP relaxed ten defect structures with PBEsol, and then, with r²SCAN, the best at each charge that the defect held. A relaxation stops, often at its first step in the second functional, once it is predicted to gain under 4 meV more in the first or 8 meV in the second, and that gain is counted. One that runs out of steps may have up to 50 meV left. The size correction (after Kumagai and Oba) uses a static permittivity of 16.3 to 16.6 by axis.", "Only the nearest neighbours are listed, so longer bonds may be left out.", "A shallow level's depth isn't the hybrid's own, since the model takes its mass and permittivity from the study in r²SCAN.", "The remaining notes are on the crystal's structure and ground state.", "Dy is calculated as trivalent, with its 4f electrons held in the core, so their moment and levels are left out. Its PAW file is pslibrary's, regenerated with an added f projector that was set by agreement with VASP.", "r²SCAN puts Cu's and Ag's filled d levels too high, so such a compound's gap is typically 0.6 to 1.1 eV too narrow, and can close."], "caution": "Some of these results are doubtful; see the notes after them.", "values": {"host_band_gap_eV": 2.04, "stable_charges": [1, 0], "transition_levels": [{"charges": "+1/0", "above_valence_band_eV": 2.01, "below_conduction_band_eV": 0.02, "kind": "shallow donor"}]}, "structure": {"cell": {"a": 10.234, "c": 6.168}, "sites": [["Dy", "6c", 0.1411, 0.3574, 0], ["Cu", "2a", 0, 0, 0.4271], ["Ge", "2b", "1/3", "2/3", 0.5832], ["Se", "2b", "1/3", "2/3", 0.2031], ["Se", "6c", 0.0931, 0.5719, 0.746], ["Se", "6c", 0.107, 0.262, 0.4485]], "relaxed_in": "r²SCAN", "starting_structure": "a measured one from the Crystallography Open Database"}, "ground_state": {"method": "r²SCAN", "program": "our DFT code", "energy_above_hull_meV_per_atom": 7, "magnetic_order_without_4f_moments": "none"}, "notes_on_the_results": {"notes": ["VASP then ran HSE06 on two of the defect's structures and on the perfect cell, with the atoms held. Those are the states that were stable in r²SCAN or might become so, and the hybrid hasn't tested any other charge. The valence-band top is the perfect cell's highest level, moved by r²SCAN's step from its k-point to the true top, and the gap of 2.0 eV is HSE06's by our DFT code. The 4f electrons of Dy are held in the core, so any band edge, level or trapping that they would bring is left out.", "As the Fermi level rises through the gap, the defect's charge goes from +1 to 0. (+1/0) is shallow: no deeper state of its electron was found, and a hydrogen-like model with a calculated band mass of 0.47 free-electron masses binds it by roughly 0.024 eV. No negative state was found to be stable in the gap.", "Counting from the valence-band top, the study from r²SCAN's energies, in the same gap, has (+1/0) shallow, about 0.024 eV from the conduction-band bottom by a hydrogen-like model.", "At a charge of +1, it has 6 Se at 2.55 to 3.01 Å and 1 Cu at 2.61 Å, where Cu had 3 Se at 2.34 Å, and lies 1.1 Å off the site.", "In HSE06 some of the charge is in a band at a charge of 0, so that state is left out.", "At a charge of −1 the extra electrons spread widely from each of the search's usual starting structures that settled in PBEsol, whose conduction band lies too low. So four distorted starting structures were relaxed again at a k-point where that band lies 0.29 eV higher. None gave a settled structure with those electrons localised in the gap. A DX centre isn't ruled out.", "These further numbers aren't settled. A state at a charge of 0 isn't counted, since some of the charge is in a band. If it is counted, then by HSE06's own states, at +1 and 0, (+1/0) lies 0.07 eV below the conduction-band bottom. The energy of so spread an electron depends on the cell. At its one k-point, the perfect crystal's lowest empty level lies 0.24 eV above the conduction-band bottom, and the electron gains up to 0.12 eV by exchange with itself."], "on_the_method": {"known_error": "Twenty donors' levels were 0.13 eV from measured ones on average, but the eight deeper than 0.1 eV were 0.3 off and the worst 1.2."}}, "run_times": {"this_property": ["Our DFT code, r²SCAN single point (24 atoms, 36 k-points): 47 s on 4 vCPUs (AMD EPYC).", "Our DFT code, HSE06 single point with band energies (24 atoms, 45 k-points, bands at 2 k-points): 5.0 min on 32 vCPUs (AMD EPYC).", "Our DFT code, r²SCAN single point with band energies (24 atoms, 45 k-points, bands at 4 k-points): 56 s on 4 vCPUs (AMD EPYC).", "Our DFT code, r²SCAN DFPT Γ-point phonons, permittivity and Born charges with their ground state (24 atoms, 45 k-points, 288-point k-mesh for the field's response in a reduced basis): 59 min on 16 vCPUs (AMD EPYC).", "pydefect, finite-size charge corrections, 11 runs: 2 to 3 s each on 4 vCPUs, summing to 26 s.", "Its runs, timed or not, include those on the perfect crystal, and the semilocal search for the defect's structures."]}}